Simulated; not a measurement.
{"formula": "Nb12WO33", "space_group": "C2", "property": "surface energy and band edges", "of": {"face": "(2 0 -1)", "terminations": ["O, with Nb (out of NbO) at 0.56 Å, O at 0.95 Å, O at 1.08 Å, Nb (out of NbO) at 1.61 Å and O at 2.01 Å beneath it as cut", "O (out of NbO), with O (out of NbO) at 1.11 Å, O at 1.23 Å, W at 1.46 Å and NbO at 1.79 Å beneath it as cut"]}, "method": {"name": "r²SCAN on a slab", "program": "dft"}, "notes": ["The cut isn't flat, but goes round some atoms.", "The cut breaks 14.0 Nb–O (2.15 to 2.28 Å) bonds per nm², for the two new faces together.", "The slab's two sides differ, so its energy and stress are their means, and any pair of numbers is in the order of the terminations.", "The slab is bare and stoichiometric. A learned potential (PET-OMat) chose its cut.", "The values leave out spin–orbit coupling.", "The remaining notes are on the crystal's structure and ground state.", "The gap in r²SCAN is typically 20 to 30% too narrow, by our tests."], "caution": "Some of these results are doubtful; see the notes after them.", "values": {"mean_surface_energy_J_per_m2": null, "ionisation_energy_eV": null, "electron_affinity_eV": null}, "structure": {"cell": {"a": 22.432, "b": 3.822, "c": 17.837, "beta": 123.4}, "sites": [["Nb", "4c", 0.035, 0.0085, 0.2867], ["Nb", "4c", 0.0828, -0.0323, 0.619], ["Nb", "4c", 0.1311, 0.5122, 0.2324], ["Nb", "4c", 0.1333, 0.9962, 0.9543], ["Nb", "4c", 0.2011, 0.0061, 0.5262], ["Nb", "4c", 0.248, 0.5003, 0.1375], ["W", "2a", 0, 0.2537, 0], ["O", "2b", 0, -0.0071, 0.5], ["O", "4c", 0.0241, 0.0035, 0.6735], ["O", "4c", 0.0338, 0.5079, 0.0986], ["O", "4c", 0.0496, 0.0037, 0.8442], ["O", "4c", 0.0496, 0.5077, 0.2708], ["O", "4c", 0.072, 1.0018, 0.0137], ["O", "4c", 0.0903, 0.494, 0.6313], ["O", "4c", 0.1055, 0.0087, 0.2316], ["O", "4c", 0.1223, 0.007, 0.4038], ["O", "4c", 0.1479, 0.0019, 0.5749], ["O", "4c", 0.1494, 0.5006, 0.9908], ["O", "4c", 0.1748, -0.0022, 0.7504], ["O", "4c", 0.1793, 0.5054, 0.1763], ["O", "4c", 0.1969, 0.0029, 0.9189], ["O", "4c", 0.2067, 0.5074, 0.349], ["O", "4c", 0.2218, 0.5063, 0.5195], ["O", "4c", 0.2243, 1.0013, 0.1029]], "relaxed_in": "r²SCAN", "starting_structure": "a calculated one from the Materials Project", "slab": {"atoms": 92, "thickness_A": 22.3, "surface_cell": {"a": 3.82, "b": 15.08, "gamma": 82.7}}}, "ground_state": {"method": "r²SCAN", "program": "dft", "energy_above_hull_meV_per_atom": 0, "magnetic_order": "none"}, "notes_on_the_results": {"notes": ["As cut, the slab has an electric field inside, from a polar cut or from charge that passes between its sides, and it wasn't relaxed. Another termination of this face needn't have one. Such a field tilts a slab's levels, and makes its energy depend on its thickness. So its figures are unreliable, and none is given as a value."], "on_the_method": {"known_error": "None applies, since it gives no value."}}, "run_times": {"this_property": ["The learned potential PET-OMat, first guess at the structure, which DFT may not use (46 atoms): 10 s on 4 vCPUs (Intel Xeon).", "The learned potential PET-OMat, screening and relaxations of candidate slabs, 6 runs: from 20 s (at most 128 atoms) to 13 min (at most 200 atoms, 7 faces) on 16 vCPUs, summing to 48 min.", "r²SCAN relaxation in a fixed cell, 4 runs (cell with vacuum): from 99 s (92 atoms, 5 k-points, 11 steps) to 13 min (184 atoms, 6 k-points, 21 steps) on 16 vCPUs (AMD EPYC), summing to 19 min.", "r²SCAN single point, 23 runs: from 24 s (46 atoms, 28 k-points) to 7.9 min (92 atoms, 200 k-points) on 16 vCPUs (AMD EPYC), summing to 68 min.", "r²SCAN single point, 3 runs (cell with vacuum): from 7.5 min (184 atoms, 40 k-points) to 10 min (230 atoms, 20 k-points) on 32 vCPUs (AMD EPYC), summing to 27 min.", "r²SCAN single point with band energies, 4 runs: from 19 s (46 atoms, 24 k-points, bands at 1 k-point) to 10 min (184 atoms, 16 k-points, bands at 15 k-points, cell with vacuum) on 16 vCPUs (AMD EPYC), summing to 16 min.", "HSE06 single point with band energies (46 atoms, 24 k-points, bands at 2 k-points): 92 s on 32 vCPUs (AMD EPYC).", "HSE06 single point (92 atoms, 4 k-points, cell with vacuum): 96 min on 32 vCPUs (AMD EPYC).", "HSE06 single point (92 atoms, 5 k-points, cell with vacuum): 2.9 h on 16 vCPUs (AMD EPYC).", "Together these used 154 vCPU-hours.", "These runs were for 7 cuts of its faces together."]}}